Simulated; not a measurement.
{"formula": "WSe2", "space_group": "P6_3/mmc", "property": "point defect", "of": {"defect": "Mg on W's site"}, "method": {"name": "DD-RSH-CAM supercell at one k-point, with the atoms relaxed from where r²SCAN+rVV10 left them after a search in PBEsol, and corrected for its size, with r²SCAN+rVV10's changes of energy in a larger supercell of 114 atoms", "program": "VASP 6.6.1, with our DFT code for the band gap and the permittivities, and pydefect 0.10.1 for the correction", "known_error": "This sort of defect wasn't checked systematically, but donors' levels deeper than 0.1 eV were 0.4 eV from measured ones on average, and anion vacancies' 0.2 eV; those tests had no larger supercell and no relaxation in the hybrid. This method failed a later check on impurities of many sorts, though it would have passed without the cases in Ge. It missed 6 of 24 measured levels, and we allowed at most a fifth. With each missed one put at a band edge, it was off by 19% of the gap on average, and a guess of mid-gap by 28%. That leaves out 82 more, which it hadn't settled or hadn't been run for. Of the 17 in hosts other than Ge it missed 3, and was off by 14%, against that guess's 25%."}, "notes": ["Charges from +2 to −2 were calculated, in a supercell of 54 atoms whose images lie 9.9 Å apart. There, at one mean-value k-point, away from Γ, VASP relaxed 21 defect structures with PBEsol, and then, with r²SCAN+rVV10, the best at each charge that the defect held. A relaxation stops, often at its first step in the second functional, once it is predicted to gain under 4 meV more in the first or 8 meV in the second, and that gain is counted. One that runs out of steps may have up to 50 meV left. The size correction (after Kumagai and Oba) uses a static permittivity of 6.4 to 14.6 by axis.", "The remaining notes are on the crystal's structure and ground state.", "The gap in r²SCAN+rVV10 is typically 20 to 30% too narrow, by our tests."], "caution": "Some of these results are doubtful; see the notes after them.", "structure": {"cell": {"a": 3.3, "c": 13.149}, "sites": [["W", "2c", "1/3", "2/3", 0.25], ["Se", "4f", "1/3", "2/3", 0.6233]], "relaxed_in": "r²SCAN+rVV10", "starting_structure": "a measured one from the Crystallography Open Database"}, "values": {"host_band_gap_eV": 1.52, "stable_charges": [0, -1, -2], "further_charges_may_be_stable": true, "transition_levels": [{"charges": "0/-1", "above_valence_band_eV": 0.35, "below_conduction_band_eV": 1.17}, {"charges": "-1/-2", "above_valence_band_eV": 1.18, "below_conduction_band_eV": 0.34}], "capture_of_a_carrier": {"charge_before": 0, "captures": "electron", "zero_phonon_line_eV": 1.17, "relaxation_energy_eV": 0.06, "mean_phonon_energy_meV": null, "huang_rhys_factor": null, "classical_barrier_to_nonradiative_capture_eV": null, "emission_peak_if_radiative_eV": 1.11, "emission_width_at_300_K_eV": 0.13}}, "ground_state": {"method": "r²SCAN+rVV10", "program": "our DFT code", "energy_above_hull_meV_per_atom": 0, "magnetic_order": "none"}, "notes_on_the_results": {"notes": ["VASP then relaxed the perfect cell and five of the defect's structures in DD-RSH-CAM, on the same lattice but without dispersion forces. The perfect cell's atoms moved by up to 0.02 Å, which gained 0.21 eV, and the defect's structures were given the same moves beforehand. The valence-band top is the perfect cell's highest level, moved by r²SCAN's step from its k-point to the true top. The gap of 1.52 eV is DD-RSH-CAM's by our DFT code on r²SCAN's structure, plus the 0.02 eV by which relaxing widened it at the cell's k-point. These values leave out spin–orbit coupling, which narrows the ground state's gap by 0.08 eV. DD-RSH-CAM's share of exact exchange falls from 100% at short range to 8% at long range, which is the inverse of the crystal's electronic permittivity, and is half way between at 0.4 Å. Where a band edge is made of d levels whose shell isn't full, DD-RSH-CAM's gap can be far too wide: by 1 to 3 eV in the monoxides from MnO to NiO (Liu et al., 2020, J. Phys.: Condens. Matter 32, 015502). In our tests it is 0.7 eV too wide in TiO₂, whose shell is empty, and in LiCoO₂, whose cobalt has no moment, it is 6.5 eV where HSE06 gives 4.2.", "With r²SCAN+rVV10, VASP also relaxed the states that are stable or nearly so in a larger supercell, of 114 atoms whose images lie 14.4 Å apart, and corrected them likewise. That changed their energies by +0.01 eV at +1, +0.02 eV at 0, −0.11 eV at −1 and −0.08 eV at −2. DD-RSH-CAM wasn't run in that cell, and its energies at those charges are given the same changes. A still larger cell might move a level by up to as much again, either way.", "As the Fermi level rises through the gap, the defect's charge goes from 0 to −1, then −2. (0/−1) lies 0.35 eV above the valence-band top and 1.17 eV below the conduction-band bottom. (−1/−2) lies 1.18 eV above the valence-band top and 0.34 eV below the conduction-band bottom. No positive state was found to be stable in the gap (though the crossing (+1/0) lies only 0.09 eV inside the valence band).", "Counting from the valence-band top, the study from r²SCAN+rVV10's energies, in HSE06's gap of 1.5 eV, has (0/−1) at 0.35 eV; (−1/−2) at 1.07 eV. That puts (0/−1) 1.16 eV and (−1/−2) 0.44 eV below HSE06's conduction-band bottom.", "At a charge of −2, with two unpaired electrons and 74% of the atoms' spin on four W, it has 6 Se at 2.59 Å, where W had 6 Se at 2.51 Å. At a charge of −1, with one unpaired electron and 90% of the atoms' spin on six W, it has 6 Se at 2.60 Å, where W had 6 Se at 2.51 Å. At a charge of 0, it has 6 Se at 2.59 to 2.61 Å, where W had 6 Se at 2.51 Å.", "In DD-RSH-CAM some of the charge is in a band at a charge of +2, so that state is left out.", "The defect's own relaxation in DD-RSH-CAM gained 0.00 eV at +1, 0.00 eV at 0, 0.00 eV at −1 and 0.00 eV at −2.", "At a charge of 0 the defect can capture an electron from the conduction-band bottom, which frees 1.17 eV. The atoms then move, by 1.7 amu^½ Å in mass-weighted distance, and give 0.06 eV to phonons, so the emission peaks at 1.11 eV. They relax too little within the cell for the phonons' energy to be told from noise, but by a classical estimate the band is 0.13 eV wide at half its height at 300 K. As it came, that energy is 19 meV, for a Huang–Rhys factor of 3.0, which is only for information. The two states' parabolas cross 5.5 eV up, which is the classical barrier to capture without light. Any error in DD-RSH-CAM's gap passes into these energies. With so little relaxation the barrier can't be told from noise either. This hybrid's light wasn't checked against measurement.", "No charge more negative than −2 was calculated, though it may reach one, so a level may be missing. This Mg has four valence electrons fewer than the W that it replaces, so the defect could take electrons as far as a charge of −4, and may well have further acceptor levels. Each charge's spin was chosen at a k-point that splits degenerate levels, and in PBEsol unless another came close there, so a higher one may be the true one. This Mg has no valence electron left to give once the defect's charge is −2, so at 0 the further holes are on the host's atoms. Only the nearest neighbours are listed, so longer bonds may be left out.", "In r²SCAN another spin lay about as low at a charge of 0, −1 and −2. The hybrid wasn't run with that spin, so such a charge may be more stable than it seems here.", "The functionals r²SCAN+rVV10, HSE06 and DD-RSH-CAM agree that this defect can turn negative (an acceptor level), and that it is stable at a charge of 0, −1 and −2. A level counts here however deep it is, and needn't dope the crystal. Further charges may be stable in each. Of the levels that can be compared, (−1/−2) differs most: r²SCAN+rVV10, HSE06 and DD-RSH-CAM put it 71%, 77% and 78% of the way up their gaps, and differ by 7% of the gap. These results aren't independent: each hybrid starts from r²SCAN+rVV10's structures and spins and tries no other charge, and r²SCAN+rVV10 takes HSE06's band edges.", "Across a series of dopants on W's site in this crystal, r²SCAN+rVV10, HSE06 and DD-RSH-CAM mostly agree on the trend of the levels that all three give as values. Among 15 dopants, 109 pairs of those levels have the same charges and lie at least 5% of the gap apart in some functional, and all three put 108 of these pairs in the same order. That leaves out any level that one of them doesn't settle, on which they may agree less. On whether a dopant can turn positive, negative, both or neither anywhere in the gap, they agree for 13 of the 15 whose stable charges all three give."]}, "run_times": {"this_property": ["Our DFT code, r²SCAN DFPT permittivity and Born charges with their ground state (6 atoms, 128 k-points, further k-points of its own for the field's response): 41 s on 4 vCPUs (Intel Xeon).", "Our DFT code, RPA@r²SCAN dielectric matrix at one q-point with its ground state (6 atoms, 9 k-points, 1,113 empty bands, 150 eV screening cutoff): 21 s on 16 vCPUs (Intel Xeon).", "Our DFT code, DD-RSH-CAM single point (6 atoms, 128 k-points): 33 s on 16 vCPUs (Intel Xeon).", "Our DFT code, DD-RSH-CAM's screened stand-in single point with band energies (6 atoms, 128 k-points, bands at 3 k-points): 23 s on 16 vCPUs (AMD EPYC).", "Our DFT code, r²SCAN single point, 2 runs (6 atoms): 4 s (363 k-points) and 6 s (98 k-points) on 4 vCPUs.", "Our DFT code, r²SCAN single point with band energies, 3 runs (6 atoms): from 4 s (98 k-points, bands at 27 k-points) to 15 s (243 k-points, bands at 4 k-points) on 4 vCPUs, summing to 28 s.", "Our DFT code, HSE06 single point with band energies (6 atoms, 128 k-points, bands at 3 k-points): 21 s on 16 vCPUs (AMD EPYC).", "Our DFT code, r²SCAN DFPT Γ-point phonons, permittivity and Born charges with their ground state (6 atoms, 128 k-points, further k-points of its own for the field's response): 44 s on 4 vCPUs (AMD EPYC 9R45).", "pydefect, finite-size charge corrections, 31 runs: 2 to 3 s each on 4 vCPUs, summing to 73 s.", "Its runs, timed or not, include those on the perfect crystal, and the semilocal search for the defect's structures."]}}